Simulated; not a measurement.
{"formula": "KAlSi3O8", "space_group": "P-1", "property": "band gap", "method": {"name": "HSE06, without phonons or spin–orbit coupling, but for the values that name the coupling", "program": "dft"}, "notes": ["Coordinates of k are in the reciprocal axes of the conventional cell."], "structure": {"cell": {"a": 7.244, "b": 7.635, "c": 7.938, "alpha": 113.02, "beta": 104.31, "gamma": 103.66}, "sites": [["K", "2i", 0.135, 0.2891, 0.2728], ["Al", "2i", 0.2171, 0.823, 0.1981], ["Si", "2i", 0.2325, 0.1901, 0.8303], ["Si", "2i", 0.3398, 0.5905, 0.8313], ["Si", "2i", 0.3507, 0.8196, 0.5912], ["O", "2i", 0.0174, 0.144, 0.8558], ["O", "2i", 0.2204, 0.6742, 0.9687], ["O", "2i", 0.241, 0.9744, 0.6901], ["O", "2i", 0.2511, 0.715, 0.3547], ["O", "2i", 0.2703, 0.3421, 0.7342], ["O", "2i", 0.2848, 0.6292, 0.6407], ["O", "2i", 0.4048, 0.069, 0.314], ["O", "2i", 0.4119, 0.3016, 0.0508]], "relaxed_in": "r²SCAN", "starting_structure": "a calculated one from the Materials Project"}, "values": {"band_gap_eV": 6.83, "gap_type": "indirect", "valence_top_at": "zone-boundary point k = (0.5, 0, −0.5)", "conduction_bottom_at": "Γ", "least_direct_gap_eV": 6.91, "least_direct_gap_at": "Γ", "band_gap_with_spin_orbit_eV": 6.83}, "ground_state": {"method": "r²SCAN", "program": "dft", "energy_above_hull_meV_per_atom": 0, "band_gap_eV": 5.69, "magnetic_order": "none"}, "notes_on_the_results": {"notes": ["Spin–orbit coupling doesn't change the gap in r²SCAN on this structure, and so is taken not to change HSE06's."], "on_the_method": {"known_error": "In our tests on 19 crystals other than halides to which it gave over 6 eV, HSE06 missed the measured gap, mostly an edge of absorption, by 0.65 eV on average, and was usually too narrow."}}, "run_times": {"this_property": ["HSE06 single point with band energies (26 atoms, 18 k-points, bands at 6 k-points): 29 s on 16 vCPUs (AMD EPYC).", "r²SCAN+SOC single point with band energies (26 atoms, 36 k-points, with a search for the band edges over many further k-points): 21 s on 16 vCPUs (AMD EPYC).", "Together these used 13 vCPU-minutes.", "Of these, the runs added for a study of the band edges with spin–orbit coupling (methods run: r²SCAN+SOC) used 5.6 vCPU-minutes.", "A calculation may also rest on runs that weren't added for it."]}}